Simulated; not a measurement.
{"material": "amorphous SiO₂/largely crystalline HfO₂ with an oxide layer of 75% U and 25% Al", "family": "dipole layers between amorphous silica and largely crystalline hafnia", "design": {"dopant": "U", "codopant": "Al", "share": 25}, "added_cations_1e14_per_cm2": {"Al": 1.81, "U": 5.44}, "method": "Learned potentials made this structure. NEP89 quenched the two films, and PET-MAD relaxed them, and then, with every mass set to 25 u, melted the middle of the stack at 5000 K, held it at 3200 K for 4.5 ps, cooled it to 1400 K in 9 ps and then to 100 K, and relaxed it. r²SCAN at 500 eV (PAW, Γ point, dipole correction) then relaxed it for up to 12 steps, towards 0.12 eV/Å. Atoms tagged 0 stayed where the potentials put them, and those tagged 2 moved as one body. The undoped stacks' and crystalline oxides' values were calculated beforehand in the DFT code, with the same PAW files. A threshold shift is the vacuum step of a blank, which is the same stack with a layer of HfO₂, less this stack's.", "check_against_measurements": "This method missed its check: for six elements, differences between mean shifts were 0.32 V off, where 0.25 was allowed and predicting no change gives 0.44. That supports a large change's direction, and not its size. The other quantities are unchecked. Measured with Al alone, in other stacks: +40 mV for each 10¹⁴/cm² (Suarez-Segovia et al., IEEE Electron Device Letters), and +0.12 V for 0.56 nm of its oxide (Zheng et al., IEEE Transactions on Electron Devices, 2022). No measured shift was compared for U.", "limits": "There is no silicon channel, gate metal or fixed charge, and the layer was put at the interface by hand. The potentials have no explicit long-range electrostatics. PET-MAD's energies favour large dipoles more than r²SCAN's do, so it probably exaggerates differences between layers. The slab's free faces can set its gap. The melt's height is fixed by an assumed volume for each oxide, which the added thickness mostly repeats.", "note": "This is one small glass. Its step scatters from glass to glass by 0.6 to 1.2 V, depending on the layer, so only the mean of many is a prediction. A state's shares are as the DFT code divides it among the atoms, and another division would give other shares.", "zero_of_the_shifts": "The blank only adds HfO₂ to HfO₂, which should shift nothing, yet its vacuum step lies 0.26 ± 0.05 V from that of the stack with no layer, for an unknown cause. So the zero of these shifts is unsure by about that much, and those from the blank were mostly more negative than the measured ones. This layer's mean shift is negative from the blank and positive from the stack with no layer, so the calculation doesn't show which way it moves a threshold.", "threshold_shift_of_all_cells_V": {"mean": -0.113, "standard_error": 0.063, "cells": 118, "mean_from_the_stack_with_no_layer": 0.161}, "r2SCAN": {"vacuum_step_hafnia_less_silica_eV": -2.744, "slab_gap_eV": 1.08, "highest_filled_state_shares": {"O": 0.93, "Si": 0.0, "Hf": 0.05, "U": 0.01, "Al": 0.01}, "lowest_empty_state_shares": {"O": 0.12, "Si": 0.0, "Hf": 0.01, "U": 0.88, "Al": 0.0}, "threshold_shift_V": 1.126, "largest_force_left_eV_per_angstrom": 3.094, "dopants": {"Al": {"effective_coordination_number": 3.95, "oxygen_bond_angstrom": 1.785, "share_of_its_oxygens_on_Si": 0.29, "share_of_its_oxygens_on_Hf": 0.29}, "U": {"effective_coordination_number": 4.29, "oxygen_bond_angstrom": 2.002, "share_of_its_oxygens_on_Si": 0.24, "share_of_its_oxygens_on_Hf": 0.4}}, "Si_O_Si_bridges": 43, "oxygens_on_one_Si": 10, "O_O_bonds": 0}, "structure_from_the_learned_potentials": {"cell_angstrom": [10.5, 10.5, 30.0], "elements": "O O O O Si O Si O O O O O Si O O Si Si Si O Si Si O O O Si O Si O O Si O O O Si O O O O O Si Si O O Si O O O O O Si Si O O O O O O Si Si O Si O O O Si Si O O Si O O Si O O Hf Hf O O O O O O O O O Hf Hf O Hf O Hf Hf Hf Hf O O Hf O Hf O O O O O O O O Hf Hf O Hf Hf Hf O O O Hf O O O O O O Hf O Hf O O O O O O Hf Hf O O O Hf O O O O Hf Hf O O O O U O O O O U U O O O O O O O U O O O Al Al U O U O O", "tags": "10110000110111101011100100001110110111110001000101110100000011100101001011211212112221121211122221221211121222221122222121121111121221211112221211111111111111111111111111111", "positions_angstrom": [[4.583, 8.578, 9.253], [8.443, 6.073, 7.766], [3.6, 4.256, 12.135], [9.31, 10.18, 11.642], [9.724, 2.888, 8.247], [2.887, 0.908, 7.952], [4.263, 3.494, 6.92], [10.034, 6.24, 5.756], [0.743, 9.179, 10.099], [1.521, 4.074, 10.545], [4.219, 4.968, 6.253], [7.636, 6.365, 10.454], [3.646, 1.749, 9.144], [5.97, 5.955, 8.531], [0.31, 8.131, 12.526], [7.697, 0.242, 5.777], [2.503, 3.262, 11.532], [8.454, 5.959, 6.133], [3.435, 0.339, 14.23], [0.02, 6.538, 12.546], [8.371, 2.951, 10.558], [3.634, 6.554, 8.115], [2.22, 6.694, 5.95], [6.327, 4.879, 12.335], [1.938, 1.7, 6.866], [7.77, 4.581, 5.543], [6.352, 8.117, 6.037], [4.83, 7.526, 5.892], [7.464, 3.959, 9.579], [5.211, 9.847, 10.05], [7.844, 1.916, 11.677], [3.028, 2.708, 6.164], [8.918, 8.779, 8.872], [7.463, 5.559, 9.045], [8.655, 2.882, 7.06], [9.162, 1.995, 9.473], [10.327, 5.254, 20.989], [10.5, 6.162, 10.947], [2.994, 2.007, 10.597], [0.04, 4.643, 10.411], [7.491, 9.409, 8.42], [9.236, 10.458, 5.334], [0.541, 7.594, 7.851], [0.25, 9.446, 11.618], [6.641, 9.567, 5.305], [3.904, 3.24, 8.512], [10.012, 4.357, 8.882], [6.814, 9.744, 9.831], [6.643, 8.289, 7.62], [4.81, 6.945, 9.199], [7.93, 7.19, 13.999], [4.812, 9.873, 11.597], [7.672, 0.173, 7.411], [1.737, 2.591, 12.805], [0.144, 10.117, 7.618], [0.609, 8.67, 5.45], [5.844, 3.1, 6.749], [0.024, 8.908, 8.699], [0.727, 7.261, 6.251], [7.322, 1.73, 5.225], [6.45, 6.308, 11.623], [1.356, 10.414, 12.336], [5.059, 6.643, 10.791], [1.306, 0.767, 5.693], [0.179, 10.134, 5.988], [8.482, 0.718, 12.601], [0.671, 2.4, 7.666], [6.858, 7.422, 12.763], [3.73, 6.478, 6.517], [7.495, 7.1, 5.491], [4.913, 0.794, 9.386], [7.357, 3.101, 6.131], [4.197, 6.934, 15.806], [5.217, 3.336, 19.126], [7.511, 7.105, 24.347], [1.406, 3.707, 20.71], [10.36, 8.866, 21.171], [8.659, 1.855, 24.775], [10.288, 5.674, 17.406], [8.985, 3.606, 22.962], [7.616, 2.015, 20.559], [7.548, 8.789, 20.872], [3.408, 5.351, 24.772], [1.011, 3.602, 22.769], [0.972, 8.854, 24.727], [1.36, 0.183, 20.608], [9.178, 1.676, 19.257], [8.66, 8.853, 24.775], [9.142, 5.509, 19.311], [6.259, 3.607, 22.762], [5.21, 0.339, 13.224], [6.264, 3.629, 20.687], [1.387, 7.133, 20.714], [7.511, 3.605, 24.348], [3.414, 8.858, 24.771], [6.218, 8.856, 24.716], [4.85, 8.857, 23.242], [10.439, 1.959, 20.965], [10.102, 8.856, 23.253], [3.413, 1.856, 24.771], [7.214, 0.094, 13.379], [3.73, 3.605, 22.954], [3.737, 2.454, 17.206], [9.001, 3.65, 18.631], [2.665, 0.034, 19.017], [3.735, 7.106, 22.962], [2.312, 7.683, 18.582], [4.85, 1.857, 23.241], [7.514, 0.104, 24.348], [0.969, 1.857, 24.73], [10.102, 1.856, 23.254], [2.264, 3.604, 24.352], [3.881, 8.938, 19.449], [1.408, 7.407, 15.502], [8.983, 7.108, 22.957], [6.214, 5.356, 24.719], [2.264, 7.105, 24.352], [6.261, 7.104, 22.76], [1.013, 7.108, 22.768], [5.176, 5.395, 21.191], [3.734, 0.108, 22.955], [2.522, 2.055, 20.524], [5.184, 0.064, 19.087], [2.268, 0.105, 24.353], [9.894, 3.811, 15.353], [6.367, 7.009, 20.579], [9.139, 6.314, 13.347], [1.126, 3.405, 18.606], [7.834, 7.074, 18.913], [0.966, 5.36, 24.72], [2.472, 4.766, 16.013], [8.656, 5.358, 24.771], [4.847, 5.355, 23.244], [6.51, 0.167, 20.624], [6.218, 1.858, 24.715], [2.448, 8.842, 20.924], [5.134, 1.753, 21.151], [9.041, 8.892, 19.529], [2.368, 5.413, 20.597], [8.986, 0.105, 22.962], [1.012, 0.104, 22.772], [6.261, 0.104, 22.762], [4.002, 1.77, 19.034], [10.098, 5.358, 23.247], [5.12, 7.343, 18.985], [8.547, 8.564, 14.646], [3.563, 7.117, 13.188], [5.428, 4.971, 17.096], [5.997, 6.793, 16.906], [9.686, 1.594, 17.192], [9.513, 8.707, 17.409], [9.475, 3.842, 11.346], [10.442, 10.497, 19.262], [1.486, 0.954, 14.041], [0.732, 7.605, 17.241], [1.465, 2.02, 15.604], [0.33, 9.974, 15.491], [1.172, 5.681, 13.3], [7.212, 6.373, 15.206], [7.579, 5.209, 20.542], [4.58, 4.217, 14.647], [6.379, 8.536, 16.762], [8.97, 10.354, 15.762], [5.072, 8.859, 21.107], [7.934, 0.055, 19.069], [5.269, 2.151, 12.812], [5.089, 3.859, 12.984], [4.132, 3.886, 16.329], [0.256, 3.526, 16.868], [7.338, 0.487, 16.096], [2.964, 5.974, 14.422], [10.426, 7.243, 19.302], [9.581, 1.076, 13.797]]}, "structure_after_r2SCAN": {"cell_angstrom": [10.5, 10.5, 30.0], "elements": "O O O O Si O Si O O O O O Si O O Si Si Si O Si Si O O O Si O Si O O Si O O O Si O O O O O Si Si O O Si O O O O O Si Si O O O O O O Si Si O Si O O O Si Si O O Si O O Si O O Hf Hf O O O O O O O O O Hf Hf O Hf O Hf Hf Hf Hf O O Hf O Hf O O O O O O O O Hf Hf O Hf Hf Hf O O O Hf O O O O O O Hf O Hf O O O O O O Hf Hf O O O Hf O O O O Hf Hf O O O O U O O O O U U O O O O O O O U O O O Al Al U O U O O", "tags": "10110000110111101011100100001110110111110001000101110100000011100101001011211212112221121211122221221211121222221122222121121111121221211112221211111111111111111111111111111", "positions_angstrom": [[4.6, 8.574, 9.412], [8.443, 6.073, 7.766], [3.515, 4.185, 12.191], [9.277, 10.254, 11.389], [9.724, 2.888, 8.247], [2.887, 0.908, 7.952], [4.263, 3.494, 6.92], [10.034, 6.24, 5.756], [0.789, 9.169, 10.083], [1.46, 4.17, 10.62], [4.219, 4.968, 6.253], [7.532, 6.393, 10.452], [3.624, 1.749, 9.147], [5.95, 6.015, 8.494], [0.084, 8.147, 12.443], [7.697, 0.242, 5.777], [2.416, 3.239, 11.514], [8.454, 5.959, 6.133], [3.131, 0.354, 14.256], [-0.257, 6.57, 12.392], [8.289, 3.008, 10.468], [3.634, 6.554, 8.115], [2.22, 6.694, 5.95], [6.272, 4.882, 12.367], [1.938, 1.7, 6.866], [7.77, 4.581, 5.543], [6.352, 8.117, 6.037], [4.83, 7.526, 5.892], [7.411, 4.013, 9.51], [5.232, 9.874, 10.182], [7.64, 1.95, 11.498], [3.028, 2.708, 6.164], [8.918, 8.775, 8.881], [7.425, 5.617, 9.015], [8.655, 2.882, 7.06], [9.125, 2.015, 9.461], [9.318, 5.679, 20.262], [10.312, 6.212, 10.811], [2.875, 2.019, 10.554], [-0.034, 4.666, 10.401], [7.491, 9.409, 8.42], [9.236, 10.458, 5.334], [0.541, 7.594, 7.851], [0.179, 9.458, 11.55], [6.641, 9.567, 5.305], [3.904, 3.24, 8.512], [10.012, 4.357, 8.882], [6.82, 9.773, 9.843], [6.643, 8.289, 7.62], [4.775, 6.947, 9.211], [7.744, 7.328, 13.84], [4.885, 9.97, 11.754], [7.672, 0.173, 7.411], [1.602, 2.565, 12.77], [0.144, 10.117, 7.618], [0.609, 8.67, 5.45], [5.844, 3.1, 6.749], [0.024, 8.908, 8.699], [0.727, 7.261, 6.251], [7.322, 1.73, 5.225], [6.33, 6.282, 11.588], [1.19, 10.413, 12.405], [4.915, 6.469, 10.767], [1.306, 0.767, 5.693], [0.179, 10.134, 5.988], [8.358, 0.727, 12.282], [0.671, 2.4, 7.666], [6.609, 7.509, 12.667], [3.73, 6.478, 6.517], [7.495, 7.1, 5.491], [4.865, 0.798, 9.491], [7.357, 3.101, 6.131], [3.757, 7.336, 15.272], [3.722, 4.056, 18.609], [6.522, 7.577, 23.644], [0.447, 4.165, 20.046], [9.412, 9.291, 20.496], [7.67, 2.328, 24.071], [9.498, 6.066, 16.676], [7.996, 4.079, 22.258], [6.527, 2.568, 19.677], [6.58, 9.23, 20.23], [2.42, 5.824, 24.069], [0.022, 4.075, 22.066], [-0.017, 9.327, 24.024], [0.384, 0.646, 19.968], [8.195, 2.118, 18.601], [7.672, 9.326, 24.072], [8.199, 5.945, 18.577], [5.271, 4.08, 22.059], [5.1, 0.387, 13.489], [5.128, 4.147, 19.961], [0.377, 7.607, 19.971], [6.523, 4.077, 23.645], [2.426, 9.331, 24.068], [5.23, 9.329, 24.013], [3.862, 9.33, 22.538], [9.404, 2.462, 20.279], [9.114, 9.328, 22.549], [2.425, 2.328, 24.067], [7.166, -0.037, 13.059], [2.742, 4.077, 22.25], [3.396, 2.58, 16.578], [8.322, 4.058, 17.88], [1.676, 0.543, 18.356], [2.746, 7.578, 22.258], [1.258, 8.265, 17.882], [3.862, 2.329, 22.538], [6.525, 0.576, 23.645], [-0.019, 2.329, 24.026], [9.113, 2.328, 22.55], [1.275, 4.076, 23.648], [2.841, 9.392, 18.738], [1.041, 7.545, 15.167], [7.995, 7.581, 22.253], [5.225, 5.828, 24.016], [1.275, 7.577, 23.649], [5.272, 7.576, 22.057], [0.024, 7.58, 22.064], [4.191, 5.938, 20.5], [2.745, 0.58, 22.251], [1.499, 2.46, 20.016], [4.209, 0.466, 18.408], [1.28, 0.577, 23.65], [9.145, 4.062, 14.733], [5.379, 7.509, 19.878], [8.845, 6.358, 13.153], [0.451, 3.782, 17.9], [6.873, 7.572, 18.194], [-0.022, 5.832, 24.017], [2.169, 4.992, 15.749], [7.668, 5.83, 24.068], [3.859, 5.827, 22.54], [5.527, 0.599, 19.919], [5.229, 2.33, 24.012], [1.472, 9.309, 20.256], [4.143, 2.203, 20.396], [8.095, 9.321, 18.93], [1.368, 5.892, 19.952], [7.998, 0.577, 22.259], [0.024, 0.576, 22.069], [5.273, 0.577, 22.059], [3.016, 2.134, 18.473], [9.109, 5.831, 22.544], [4.239, 7.966, 18.203], [8.583, 8.623, 14.448], [3.031, 7.071, 12.732], [5.084, 5.532, 16.89], [5.483, 7.348, 16.353], [8.779, 1.86, 16.507], [8.566, 9.22, 16.88], [9.393, 3.844, 11.318], [9.45, 10.963, 18.656], [1.233, 1.03, 14.076], [-0.271, 8.133, 16.348], [0.848, 2.334, 15.419], [-0.009, 10.177, 15.44], [0.775, 5.622, 13.192], [7.029, 6.627, 15.116], [6.552, 5.62, 19.67], [4.411, 4.53, 14.616], [5.834, 9.052, 15.663], [8.345, 10.749, 15.337], [4.081, 9.298, 20.4], [6.968, 0.47, 18.423], [5.216, 2.198, 13.107], [5.022, 3.916, 13.074], [3.831, 4.247, 16.287], [-0.457, 3.976, 16.23], [6.561, 0.881, 15.315], [2.65, 5.983, 14.068], [9.403, 7.647, 18.586], [9.338, 1.202, 13.55]]}, "run_times": ["melt and quench of 2 cells with the learned potential PET-MAD, 64 runs (173 atoms): 2,999 to 6,741 s each on 4 vCPUs (AMD EPYC, Intel Xeon).", "r²SCAN relaxation, 126 runs (173 atoms): 633 to 6,068 s each on 16 vCPUs (AMD EPYC, Intel Xeon).", "HSE06 single point, 4 runs (173 atoms): 687 to 966 s each on 16 vCPUs (AMD EPYC, Intel Xeon)."]}